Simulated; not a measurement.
{"formula": "LaTaO4", "space_group": "I4_1/a", "property": "spin–orbit splittings at the band edges", "method": {"name": "r²SCAN with spin–orbit coupling", "program": "dft", "known_error": "In our tests on 11 semiconductors with no atom heavier than tellurium, r²SCAN's split-off energies were typically 5% under the measured ones (in Carrier and Wei, arXiv:cond-mat/0403409), while its gaps are usually too narrow, and its spin splittings have had only one test against measurement (Sakano et al., arXiv:1205.3005)."}, "notes": ["The bands, and so the gap, were made self-consistent with spin–orbit coupling, with no atom moved.", "The crystal has an inversion, which with time reversal keeps every level twofold, so no band's spins are split.", "Coordinates of k are in the reciprocal axes of the conventional cell.", "The remaining notes are on the crystal's structure and ground state.", "In a wide-gap oxide of Ti, V, Nb, Ta, Mo or W, the gap in r²SCAN is typically 0 to 15% below the measured edge of absorption, by our tests."], "structure": {"origin_choice": 2, "cell": {"a": 5.408, "c": 11.606}, "sites": [["La", "4a", 0, 0.25, 0.125], ["Ta", "4b", 0, 0.25, 0.625], ["O", "16f", 0.1621, 0.0079, 0.7116]], "relaxed_in": "r²SCAN", "starting_structure": "a calculated one from the Alexandria database"}, "values": {"r²SCAN_gap_without_the_coupling_eV": 5.21, "r²SCAN_gap_with_the_coupling_eV": 5.17, "valence_top_at": "near k = (0, 0, 0.67)", "conduction_bottom_at": "near k = (0.4, 0.47, 0.01)", "valence_spin_splitting_meV": 0, "valence_spin_splitting_coefficient_α_eV_Å": 0, "conduction_spin_splitting_meV": 0, "conduction_spin_splitting_coefficient_α_eV_Å": 0}, "ground_state": {"method": "r²SCAN", "program": "dft", "energy_above_hull_meV_per_atom": 13, "magnetic_order": "none"}, "notes_on_the_results": {"notes": ["Without the coupling, neither edge is a threefold level that lies clear of the other bands, so no split-off energy is given.", "The remaining notes are on the crystal's structure and ground state.", "The crystal lies 13 meV per atom above another structure of this formula, a measured one (COD 1528966) in space group P2_1/c."]}, "run_times": {"this_property": ["r²SCAN+SOC single point with band energies (12 atoms, 75 k-points, with a search for the band edges over many further k-points): 14 s on 16 vCPUs (AMD EPYC)."]}}